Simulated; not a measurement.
{"formula": "LaY3(BO3)4", "space_group": "R32", "property": "electronic permittivity and Born charges", "method": {"name": "HSE06 perturbation theory, with the ions held, on the structure from r²SCAN", "program": "dft", "known_error": "In our tests of HSE06 on 19 crystals without moments, the electronic permittivity was typically 2% from the measured one, and at worst 35% too low."}, "notes": ["The indices and the reflectance, at normal incidence, hold well below the gap and above the vibrations, and the polarisability is by Clausius and Mossotti's relation. A single permittivity is a mean over directions, and the single index and the reflectance follow from the mean electronic permittivity. The principal indices are listed lowest first, and the birefringence is their spread.", "Tensors have x along a and y in the plane of a and b, and a Born tensor is that of the atom at its site's listed position, with a row for each direction of the field. An element's sites are numbered in the structure's order.", "The remaining notes are on the crystal's structure and ground state.", "The gap in r²SCAN is typically 20 to 30% too narrow, by our tests."], "caution": "Some of these results are doubtful; see the notes after them.", "values": {"electronic_permittivity": 3.04, "refractive_index": 1.74, "principal_refractive_indices": [1.692, 1.77, 1.77], "birefringence": 0.077, "reflectance_below_the_gap": 0.074, "electronic_polarisability_Å3_per_formula_unit": 24.5, "electronic_permittivity_tensor": [[3.13, 0, 0], [0, 3.13, 0], [0, 0, 2.86]], "born_charges_e": [{"site": "La", "mean": 4.01, "tensor": [[4.0, 0, 0], [0, 4.0, 0], [0, 0, 4.02]]}, {"site": "Y", "mean": 3.81, "tensor": [[3.68, 0, 0], [0, 3.73, 0.1], [0, 0.06, 4.01]]}, {"site": "B1", "mean": 2.3, "tensor": [[3.12, 0, 0], [0, 3.12, 0], [0, 0, 0.64]]}, {"site": "B2", "mean": 2.22, "tensor": [[2.85, 0, 0], [0, 3.14, 0.1], [0, 0.03, 0.66]]}, {"site": "O1", "mean": -2.02, "tensor": [[-2.84, 0, 0], [0, -1.68, -0.31], [0, -0.35, -1.55]]}, {"site": "O2", "mean": -2.02, "tensor": [[-2.94, 0, 0], [0, -1.57, -0.44], [0, -0.44, -1.56]]}, {"site": "O3", "mean": -2.04, "tensor": [[-2.8, 0, -0.19], [0.01, -1.76, -0.53], [-0.12, -0.55, -1.56]]}]}, "structure": {"cell": {"a": 10.147, "c": 8.536}, "sites": [["La", "3a", 0, 0, 0], ["Y", "9d", 0.5375, 0, 0], ["B", "3b", 0, 0, 0.5], ["B", "9e", 0.4609, 0, 0.5], ["O", "9e", 0.5962, 0, 0.5], ["O", "9e", 0.8646, 0, 0.5], ["O", "18f", 0.0061, 0.2018, 0.1731]], "relaxed_in": "r²SCAN", "starting_structure": "a calculated one from the Alexandria database"}, "ground_state": {"method": "r²SCAN", "program": "dft", "energy_above_hull_meV_per_atom": 45, "magnetic_order": "none"}, "notes_on_the_results": {"notes": ["The structure's stability wasn't tested in HSE06. In r²SCAN a vibration at Γ is imaginary, at 41i cm⁻¹."]}, "run_times": {"this_property": ["HSE06 single point (20 atoms, 3×3×3 k-mesh): 22 s on 16 vCPUs (Intel Xeon).", "HSE06 DFPT permittivity and Born charges with their ground state (20 atoms, 3×3×3 k-mesh, further k-points of its own for the field's response): 70 s on 16 vCPUs (Intel Xeon).", "Together these used 25 vCPU-minutes."]}}